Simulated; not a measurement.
{"formula": "FeNbTe3", "space_group": "P2_1/m", "property": "dielectric response", "method": {"name": "PBEsol+U (U = 3.5 eV on Fe and 3.5 eV on Nb) perturbation theory, at 0 K, in its magnetic order", "program": "dft", "known_error": "In our tests of PBEsol on magnetic insulators, nearly all with a U, the electronic permittivity was typically 17% above the measured one (17 crystals, whose mean errors ran from 5 to 40%), and the static one typically 15% off, mostly too high, and at worst by about 43% (19, many measured at room temperature), but no tested crystal was made of layers or chains or had a moment on a 4d or 5d metal."}, "notes": ["The indices and the reflectance, at normal incidence, hold well below the gap and above the vibrations, and the polarisability is by Clausius and Mossotti's relation. A single permittivity is a mean over directions, and the single index and the reflectance follow from the mean electronic permittivity. The principal indices are listed lowest first, and the birefringence is their spread.", "Tensors have x along a and y in the plane of a and b, and a Born tensor is that of the atom at its site's listed position, with a row for each direction of the field. An element's sites are numbered in the structure's order.", "The listed frequencies are harmonic, at Γ and transverse, with each degenerate set given once. Stability away from Γ wasn't calculated.", "The values leave out spin–orbit coupling.", "The remaining notes are on the crystal's structure and ground state.", "r²SCAN's large moments can open a gap in a chalcogenide or pnictide of Fe, Co or Ni that is really a metal, as FeSe is, though a real gap may also be over twice as wide.", "r²SCAN+rVV10 can choose the wrong magnetic order, or give one to a crystal that really has none."], "caution": "Some of these results are doubtful; see the notes after them.", "values": {"static_permittivity": 30.5, "electronic_permittivity": 29.5, "ionic_permittivity": 0.99, "refractive_index": 5.43, "principal_refractive_indices": [3.782, 5.571, 6.564], "birefringence": 2.781, "reflectance_below_the_gap": 0.475, "electronic_polarisability_Å3_per_formula_unit": 29.1, "static_permittivity_tensor": [[17.4, 0, -6.9], [0, 43.6, 0], [-6.9, 0, 30.4]], "electronic_permittivity_tensor": [[17.0, 0, -6.1], [0, 43.1, 0], [-6.1, 0, 28.4]], "born_charges_e": [{"site": "Fe", "mean": 0.28, "tensor": [[-0.12, 0, -0.99], [0, -0.85, 0], [0.14, 0, 1.82]]}, {"site": "Nb", "mean": -0.04, "tensor": [[0.67, 0, 0.2], [0, -0.65, 0], [-0.37, 0, -0.12]]}, {"site": "Te1", "mean": -0.42, "tensor": [[-0.27, 0, 0.78], [0, 0.49, 0], [0.73, 0, -1.47]]}, {"site": "Te2", "mean": 0.7, "tensor": [[-0.02, 0, -0.34], [0, 0.94, 0], [-0.02, 0, 1.17]]}, {"site": "Te3", "mean": -0.52, "tensor": [[-0.25, 0, 0.35], [0, 0.08, 0], [-0.49, 0, -1.39]]}], "infrared_active_frequencies_cm-1": [52, 65, 99, 99, 110, 134, 160, 183, 190, 214, 222, 261], "permittivity_that_each_adds": [0.0, 0.02, 0.04, 0.19, 0.32, 0.05, 0.08, 0.16, 0.02, 0.08, 0.03, 0.0], "other_optical_frequencies_cm-1": [48, 50, 63, 79, 89, 98, 99, 124, 143, 154, 169, 195, 196, 214, 262], "highest_polar_longitudinal_frequency_cm-1": 261}, "structure": {"cell": {"a": 7.615, "b": 3.689, "c": 10.475, "beta": 114.43}, "sites": [["Fe", "2e", 0.0354, 0.25, 0.4036], ["Nb", "2e", 0.9625, 0.25, 0.8028], ["Te", "2e", 0.2291, 0.25, 0.6777], ["Te", "2e", 0.3239, 0.25, 0.3401], ["Te", "2e", 0.7813, 0.25, 0.9977]], "relaxed_in": "r²SCAN+rVV10", "starting_structure": "a calculated one, made by putting other elements into a structure from the Materials Project or the Crystallography Open Database and relaxing it with the learned potential PET-OMat"}, "ground_state": {"method": "r²SCAN+rVV10", "program": "dft", "energy_above_hull_meV_per_atom": 6, "magnetic_order": "antiferromagnetic"}, "notes_on_the_results": {"notes": ["In r²SCAN+rVV10 the gap is under 0.3 eV, so the crystal was relaxed again in PBEsol+U, with a U of 3.5 eV on Fe and 3.5 eV on Nb. These results are for that crystal, and the structure that is given is the one from which it began. The new cell is 0.4% larger, and its gap on the k-mesh is 0.26 eV.", "The k-mesh may be coarse for the vibrations. It wasn't refined further, since a small error in their forces would change the static permittivity by under 4%.", "Light that passes straight through the layers has indices of 5.570 and 6.564, which differ by 0.994. The least direct gap is only 0.31 eV in PBEsol+U, whose gaps are usually too narrow, so the electronic permittivity and the figures that grow with it may be too large. In our tests r²SCAN's ε∞ was 7% above measurement in GaAs, but 29% in Cu₂O, whose band edge has d states.", "For a field straight across the layers the static permittivity is 14.4. Of the 0.99 that the ions add to the mean permittivity, 0.32 comes from the vibration at 110 cm⁻¹ (kinetic energy 97% Te), 0.19 from that at 99 cm⁻¹ (83% Te) and 0.16 from that at 183 cm⁻¹ (41% Nb, 37% Te and 22% Fe). The polar vibrations' mean frequency, weighted by what each adds and taken over inverse squares, is 124 cm⁻¹. That leaves out those under 99 cm⁻¹, which together add only 0.02.", "The lowest optical vibration's kinetic energy is 72% Te, 18% Nb and 11% Fe, and the highest one's 73% Fe and 21% Te.", "With so narrow a gap the electronic permittivity can be far off.", "The structure's symmetry forbids piezoelectricity."]}, "run_times": {"this_property": ["r²SCAN+U+rVV10 single point, 8 runs (10 atoms, spin-polarised): from 24 s (18 k-points, light settings) to 73 s (36 k-points) on 4 vCPUs (Intel Xeon), summing to 4.9 min.", "r²SCAN+U+rVV10 single point (10 atoms, 144 k-points, spin-polarised): 13 s on 16 vCPUs (AMD EPYC).", "r²SCAN+U+rVV10 search for the lowest filling of the orbitals, 2 runs (10 atoms, 12 k-points, spin-polarised, light settings): 48 s to 2.4 min each on 4 vCPUs (Intel Xeon).", "r²SCAN+U+rVV10 relaxation, 3 runs (10 atoms, spin-polarised): from 19 s (140 k-points, 3 steps) to 93 s (330 k-points, 4 steps) on 16 vCPUs, summing to 2.6 min.", "PBEsol+U single point, 17 runs (10 atoms, spin-polarised): from 10 s (18 k-points, light settings) to 1.7 min (144 k-points) on 4 vCPUs (Intel Xeon), summing to 7.5 min.", "PBEsol+U search for the lowest filling of the orbitals, 2 runs (10 atoms, 12 k-points, spin-polarised, light settings): 16 to 47 s each on 4 vCPUs (Intel Xeon).", "PBEsol+U relaxation, 2 runs (10 atoms, spin-polarised): 22 s (140 k-points, 2 steps) and 54 s (70 k-points, 8 steps) on 16 vCPUs (Intel Xeon).", "PBEsol+U single point with band energies, 3 runs (10 atoms, 140 k-points, spin-polarised): from 24 s (bands at 31 k-points) to 27 s (bands at 52 k-points) on 16 vCPUs, summing to 78 s.", "PBEsol+U DFPT Γ-point phonons, permittivity and Born charges with their ground state (10 atoms, 140 k-points, 540-point k-mesh for the density and further k-points of its own for the field's response, spin-polarised): 14 min on 32 vCPUs (Intel Xeon).", "Together these used 10 vCPU-hours."]}}